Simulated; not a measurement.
{"formula": "Ba3CaRuO6", "space_group": "R-3c", "property": "electronic permittivity and Born charges", "method": {"name": "HSE06 perturbation theory, with the ions held, on the structure from r²SCAN, in its magnetic order", "program": "dft", "known_error": "In our tests of HSE06 on 15 magnetic insulators, beside four in which it gave no value or didn't finish, the electronic permittivity was typically 6% from the measured one, and no crystal's mean error was much over 10%, except in two compounds of Eu, whose values were 20 and 51% too high, but no tested crystal had a moment on a 4d or 5d metal."}, "notes": ["The indices and the reflectance, at normal incidence, hold well below the gap and above the vibrations, and the polarisability is by Clausius and Mossotti's relation. A single permittivity is a mean over directions, and the single index and the reflectance follow from the mean electronic permittivity. The principal indices are listed lowest first, and the birefringence is their spread.", "Tensors have x along a and y in the plane of a and b, and a Born tensor is that of the atom at its site's listed position, with a row for each direction of the field.", "The remaining notes are on the crystal's structure and ground state.", "r²SCAN can choose the wrong magnetic order, or give one to a crystal that really has none."], "caution": "Some of these results are doubtful; see the notes after them.", "values": {"electronic_permittivity": 4.31, "refractive_index": 2.08, "principal_refractive_indices": [2.064, 2.064, 2.097], "birefringence": 0.033, "reflectance_below_the_gap": 0.122, "electronic_polarisability_Å3_per_formula_unit": 22.3, "electronic_permittivity_tensor": [[4.26, 0, 0], [0, 4.26, 0], [0, 0, 4.4]], "born_charges_e": [{"site": "Ba", "mean": 2.84, "tensor": [[2.86, 0, 0], [0, 3.12, 0.55], [0, 0.49, 2.53]]}, {"site": "Ca", "mean": 2.29, "tensor": [[1.53, 0, 0], [0, 1.53, 0], [0, 0, 3.81]]}, {"site": "Ru", "mean": 3.74, "tensor": [[3.81, 0.03, 0], [-0.03, 3.81, 0], [0, 0, 3.62]]}, {"site": "O", "mean": -2.42, "tensor": [[-2.05, 0.48, -0.37], [0.4, -2.72, 0.77], [-0.36, 0.74, -2.5]]}]}, "structure": {"cell": {"a": 10.308, "c": 11.613}, "sites": [["Ba", "18e", 0.361, 0, 0.25], ["Ca", "6a", 0, 0, 0.25], ["Ru", "6b", 0, 0, 0], ["O", "36f", 0.0198, 0.1686, 0.3956]], "relaxed_in": "r²SCAN", "starting_structure": "a guess, made by putting other elements into another crystal's structure, and relaxing or resizing it with learned potentials"}, "ground_state": {"method": "r²SCAN", "program": "dft", "energy_above_hull_meV_per_atom": 0, "magnetic_order": "antiferromagnetic"}, "notes_on_the_results": {"notes": ["Where the gap without exact exchange is narrow or closed, as it is here, HSE06's electronic permittivity can be far off.", "The structure's stability wasn't tested in HSE06. In r²SCAN a vibration at Γ is imaginary, at 210i cm⁻¹.", "The remaining notes are on the crystal's structure and ground state.", "Without a U, the gap in r²SCAN of a compound with moments on an open d shell can be several times too narrow.", "The ground state leaves out spin–orbit coupling, which is strong on Ru, and can change or remove the moments, and with them the order and any gap."]}, "run_times": {"this_property": ["HSE06 single point (22 atoms, 3×3×3 k-mesh, spin-polarised): 49 s on 16 vCPUs (AMD EPYC).", "HSE06 DFPT permittivity and Born charges with their ground state (22 atoms, 3×3×3 k-mesh, further k-points of its own for the field's response, spin-polarised): 4.6 min on 32 vCPUs (AMD EPYC).", "Together these used 2.7 vCPU-hours."]}}